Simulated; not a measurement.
{"formula": "Ba2SnBiP", "space_group": "P2_1/m", "property": "orbital make-up of the electronic states", "method": {"name": "r²SCAN+rVV10, with Löwdin's projections of the states", "program": "our DFT code", "known_error": "In our tests on 61 crystals, our DFT code and VASP agreed within 0.05 eV on a centre and 1 point on a share nine times in ten, but another choice of orbitals often changes a share by 10 to 60% of itself, and typically moves a centre by 0.1 eV, or by 0.3 for an early metal's d and 0.7 for a metal's p."}, "notes": ["Our DFT code projects the states on free atoms' orbitals, made orthogonal by Löwdin's method, and our own script averages over energy, so counts and shares are approximate.", "A shell's centre is the mean energy of the middle 80% of its filled states, over all its element's atoms, and its marks are the means around their 10% and 90% points. Its count includes its share of the bonds, so a formally empty shell has one too.", "Energies are from the Fermi level, and states are counted down to −17 eV. A shell may have gaps between its marks, so its centre is a mean and needn't be a level. Weight in a distant band can pull a mark far out, and the centre too.", "Densities of states are of both spins, and are converged to about 5%, except beside narrow peaks and in dips. Those at the Fermi level are averaged over about 0.1 eV, so beside a steep edge they take in its tail.", "The rest of the states lies in shells that aren't named, such as most elements' outer s, or in no orbital, as between the atoms. Most metals' empty p shells aren't projected on, so their neighbours' counts and shares take in part of that weight.", "The empty d shell of Ba is projected on for the shares, and not for the counts.", "The d shell of Ba is wide enough to take in part of the neighbours' states, so its weight at the Fermi level can be too high.", "These states are calculated without spin–orbit coupling, which would split Ba 5p, Bi 6p and Sn 5p."], "caution": "The crystal's structure or ground state is in some doubt; see the notes after the results.", "structure": {"cell": {"a": 7.949, "b": 4.649, "c": 10.877, "beta": 108.56}, "sites": [["Ba", "2e", 0.2196, 0.25, 0.4769], ["Ba", "2e", 0.2292, 0.25, 0.886], ["Sn", "2e", 0.5053, 0.25, 0.3031], ["Bi", "2e", 0.7039, 0.25, 0.8427], ["P", "2e", 0.8277, 0.25, 0.3184]], "relaxed_in": "r²SCAN+rVV10", "starting_structure": "a calculated one from the Alexandria database"}, "values": {"filled_shells": {"Ba 5p": {"electrons_per_atom": 6.0, "centre_eV": -13.93, "lower_mark_eV": -14.2, "upper_mark_eV": -13.4}, "Sn 5s": {"electrons_per_atom": 1.6, "centre_eV": -7.35, "lower_mark_eV": -10.9, "upper_mark_eV": -3.4}, "Sn 5p": {"electrons_per_atom": 2.8, "centre_eV": null, "lower_mark_eV": null, "upper_mark_eV": -1.0}, "Bi 6s": {"electrons_per_atom": 1.8, "centre_eV": -10.88, "lower_mark_eV": -11.3, "upper_mark_eV": -7.9}, "Bi 6p": {"electrons_per_atom": 4.0, "centre_eV": -2.06, "lower_mark_eV": -4.6, "upper_mark_eV": -0.8}, "P 3p": {"electrons_per_atom": 4.6, "centre_eV": -2.12, "lower_mark_eV": -4.6, "upper_mark_eV": -1.1}}, "states_at_the_fermi_level_per_eV_per_atom": 0.048, "mean_states_per_eV_per_atom_in_ranges_from_the_fermi_level": {"−1.5 to 0 eV": 0.48, "−0.3 to 0 eV": 0.12, "0 to 0.3 eV": 0.024, "0 to 1.5 eV": 0.38}, "shares_at_the_fermi_level_percent": {"Bi 6p": 39, "P 3p": 19, "Ba 5d": 18, "Sn 5p": 11, "Sn 5s": 7, "Bi 6s": 1, "the rest": 5}, "states_at_the_fermi_level_per_eV_per_atom_of_its_element": {"Ba 5d": 0.021, "Sn 5s": 0.017, "Sn 5p": 0.026, "Bi 6s": 0.003, "Bi 6p": 0.093, "P 3p": 0.044}}, "ground_state": {"method": "r²SCAN+rVV10", "program": "our DFT code", "energy_above_hull_meV_per_atom": 34, "magnetic_order": "none"}, "notes_on_the_results": {"notes": ["Part of Sn 5p lies far down, among the s bands, which pull its lower mark down to −9.6 eV, and can pull its centre too, which comes out at −3.08 eV, so neither is given as a value.", "Within 1.5 eV of the Fermi level the density of states, per eV and atom and averaged over about 0.1 eV, is highest (1.47) at −1.45 eV. It stays above half of that from −1.73 to −1.27 eV, which reaches beyond those 1.5 eV. Within 1.5 eV of the Fermi level it is lowest (0.023) at +0.15 eV.", "The remaining notes are on the crystal's structure and ground state.", "The ground state's bands, in r²SCAN+rVV10, touch or overlap only slightly, and that functional can close a real gap."]}, "run_times": {"this_property": ["Our DFT code, r²SCAN+rVV10 single point with density of states, 2 runs (10 atoms, 160 k-points, 882-point k-mesh for the density of states): 54 to 63 s each on 16 vCPUs (AMD EPYC).", "Of these, the runs added for the analysis of the shells (methods run: r²SCAN+rVV10) used 14 vCPU-minutes.", "Of these, the runs added for the analysis of the Fermi level (methods run: r²SCAN+rVV10) used 17 vCPU-minutes.", "A calculation may also rest on runs that weren't added for it."]}}